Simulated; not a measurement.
{"film": "amorphous In–Ga–Zn oxide (In:Ga:Zn = 3:1:1)", "defect": "none", "method": "Plane-wave PAW DFT in VASP 6.6.1, with the potentials In_d, Ga_d_GW, Zn, O and H, at 450 eV, in a periodic amorphous cell of about 72 metal atoms, made self-consistent at the one k-point (¼, ¼, ¼). Each run begins with a rough one in PBEsol, which in a charged cell gives a BRMIX warning, as it starts from neutral atoms. Every run is a single point at a structure that r²SCAN relaxed in our DFT code, in a cell that a learned potential had quenched. The O K edge is the absorption of X-rays by one O's 1s electron, in the dipole approximation, as the mean of three polarisations. The cell is made self-consistent, without spin, with a whole 1s electron or half of one taken from that O and from the cell, in the meta-GGA r²SCAN or LAK. With that density held, the empty levels are found at four special k-points. A line's energy is its level, plus the cost in total energy of the whole hole in the same functional, plus one constant for each method, which puts crystalline ZnO's highest peak at 537.6 eV, the median of seven published spectra, which span 1.1 eV. Lines are Gaussians, 1 eV wide at half height, and there are no vibrations or excitations of a second electron. Everything is for 528 to 548 eV. The edge is where the cross-section first reaches 0.25 Mb, the mean energy is weighted by it, and a peak is a maximum that stands out by 3% of the highest. An initial-state shift is the depth of r²SCAN's 1s level with no hole, less the mean in the perfect cell. The O were drawn at random. In, Ga and Zn count as bonded to O within 2.65, 2.35 and 2.5 Å, and to H within 2.45, 2.2 and 2.25, and H to O within 1.3.", "film's_making": "The film is modelled by 8 cubic, periodic and stoichiometric cells of 168 atoms, with no surface and no hydrogen of their own. A learned potential cooled each from a melt, at 10 K/ps from 1,900 to 700 K, at no pressure. r²SCAN relaxed the cells to zero pressure, though a cube keeps a shear stress of about 1 GPa, and aged them: it put a vacancy (neutral, and +2) or a proton at each O, or a hydride beside each metal atom, relaxed, undid that and relaxed again, and kept any form that was over 0.04 eV lower with no O–O or metal–metal bond. A wider search can still find lower ones. A sputtered or ALD film isn't made so, and its structure may differ.", "known_errors": "At three sites in r²SCAN with a whole hole, a 3×3×3 mesh in place of the four k-points changed the cross-section by 1% on average, and moved the edge and peaks by at most 0.1 eV, though a faint peak can come or go. No larger cell was tried, and no second code has repeated a spectrum.", "lab_check": "Six measured peaks of crystalline β-Ga₂O₃, In₂O₃ and Mg(OH)₂ were compared with our nearest ones. On the scale that we had fixed beforehand, from the highest peaks of ZnO and MgO, r²SCAN's with a whole hole were 1.0 eV off on average, or 30% of the peaks' spacing, which misses our bar of 15%. That matched different peaks of MgO, so after seeing the spectra we set the scale here on ZnO alone. On it the miss is 0.5 eV (15%) with a whole hole in either functional, which is no fresh test. Half a hole does as well on the oxides, but gives no separate first peak in the hydroxide. The heights weren't checked, and we found no measured spectrum of a film like these or of a defect.", "series": "O K edges: perfect cells of amorphous In–Ga–Zn oxide (In:Ga:Zn = 3:1:1)", "cell": {"name": "cell 3", "atoms": "In42 Ga14 Zn14 O98", "side_Å": 13.0, "film's_density_g/cm³": 6.27}, "atoms": [{"O": "atom 136", "neighbours_(and_how_many_O_each_metal_has)": "Ga at 1.87 Å (5 O), In at 2.18 Å (5 O), In at 2.25 Å (6 O), In at 2.30 Å (5 O)", "initial-state_shift_in_r²SCAN_eV": 0.3, "cross-section_in_Mb_at_every_0.5_eV_from_528_eV": {"r²SCAN, whole hole": "0.00 0.00 0.00 0.00 0.00 0.00 0.02 0.07 0.21 0.44 0.64 0.76 0.80 0.85 0.98 1.13 0.97 0.75 0.71 0.76 0.88 0.95 0.90 0.76 0.63 0.56 0.51 0.43 0.39 0.34 0.27 0.24 0.24 0.25 0.25 0.27 0.29 0.32 0.35 0.35 0.32"}, "peaks_in_eV_(and_Mb)": {"r²SCAN, whole hole": "535.5 (1.13), 538.5 (0.95), 547.2 (0.35)", "r²SCAN, half a hole": "535.4 (1.10), 538.5 (1.16), 546.8 (0.40)", "LAK, whole hole": "535.5 (1.12), 538.6 (0.90), 547.1 (0.35)"}, "edge_eV": {"r²SCAN, whole hole": 532.1, "r²SCAN, half a hole": 531.94, "LAK, whole hole": 532.05}, "mean_energy_eV": {"r²SCAN, whole hole": 538.38, "r²SCAN, half a hole": 538.69, "LAK, whole hole": 538.41}}, {"O": "atom 147", "neighbours_(and_how_many_O_each_metal_has)": "In at 2.10 Å (6 O), In at 2.12 Å (5 O), In at 2.14 Å (6 O)", "initial-state_shift_in_r²SCAN_eV": -0.23, "cross-section_in_Mb_at_every_0.5_eV_from_528_eV": {"r²SCAN, whole hole": "0.00 0.00 0.00 0.00 0.02 0.07 0.18 0.35 0.57 0.89 1.11 1.07 0.73 0.50 0.57 0.71 0.67 0.63 0.62 0.59 0.59 0.61 0.62 0.57 0.51 0.46 0.45 0.42 0.36 0.29 0.27 0.32 0.37 0.38 0.38 0.38 0.37 0.36 0.38 0.39 0.38"}, "peaks_in_eV_(and_Mb)": {"r²SCAN, whole hole": "533.2 (1.14), 535.6 (0.72), 538.8 (0.62)", "r²SCAN, half a hole": "533.3 (1.27), 536.7 (0.81), 538.6 (0.79), 544.9 (0.44)", "LAK, whole hole": "533.2 (1.13), 535.5 (0.70)"}, "edge_eV": {"r²SCAN, whole hole": 531.23, "r²SCAN, half a hole": 531.12, "LAK, whole hole": 531.23}, "mean_energy_eV": {"r²SCAN, whole hole": 538.21, "r²SCAN, half a hole": 538.26, "LAK, whole hole": 538.2}}, {"O": "atom 102", "neighbours_(and_how_many_O_each_metal_has)": "Ga at 2.01 Å (5 O), In at 2.20 Å (5 O), In at 2.20 Å (5 O), In at 2.27 Å (5 O)", "initial-state_shift_in_r²SCAN_eV": 0.01, "cross-section_in_Mb_at_every_0.5_eV_from_528_eV": {"r²SCAN, whole hole": "0.00 0.00 0.00 0.00 0.00 0.02 0.07 0.17 0.36 0.68 0.99 0.95 0.81 0.76 0.75 0.74 0.71 0.73 0.67 0.63 0.65 0.66 0.71 0.68 0.60 0.55 0.51 0.46 0.40 0.37 0.38 0.40 0.43 0.42 0.41 0.38 0.34 0.34 0.35 0.33 0.32"}, "peaks_in_eV_(and_Mb)": {"r²SCAN, whole hole": "533.2 (1.01), 539.1 (0.71), 544.1 (0.43)", "r²SCAN, half a hole": "533.1 (0.96), 534.8 (0.92), 536.3 (0.90), 538.8 (0.89), 544.3 (0.51)", "LAK, whole hole": "533.1 (0.97), 539.1 (0.67), 544.1 (0.43)"}, "edge_eV": {"r²SCAN, whole hole": 531.74, "r²SCAN, half a hole": 531.58, "LAK, whole hole": 531.69}, "mean_energy_eV": {"r²SCAN, whole hole": 538.51, "r²SCAN, half a hole": 538.67, "LAK, whole hole": 538.51}}, {"O": "atom 155", "neighbours_(and_how_many_O_each_metal_has)": "Ga at 1.95 Å (5 O), In at 2.12 Å (6 O), In at 2.18 Å (6 O), In at 2.18 Å (6 O)", "initial-state_shift_in_r²SCAN_eV": -0.15, "cross-section_in_Mb_at_every_0.5_eV_from_528_eV": {"r²SCAN, whole hole": "0.00 0.00 0.00 0.00 0.00 0.01 0.03 0.08 0.17 0.31 0.53 0.93 1.24 1.15 0.73 0.45 0.42 0.47 0.55 0.66 0.84 0.93 0.97 0.97 0.87 0.77 0.68 0.60 0.51 0.45 0.41 0.39 0.34 0.28 0.26 0.26 0.27 0.27 0.28 0.29 0.29"}, "peaks_in_eV_(and_Mb)": {"r²SCAN, whole hole": "534.1 (1.26), 539.3 (0.99)", "r²SCAN, half a hole": "534.2 (1.22), 539.7 (1.13)", "LAK, whole hole": "534.1 (1.22), 539.3 (0.95)"}, "edge_eV": {"r²SCAN, whole hole": 532.31, "r²SCAN, half a hole": 532.26, "LAK, whole hole": 532.32}, "mean_energy_eV": {"r²SCAN, whole hole": 538.69, "r²SCAN, half a hole": 538.99, "LAK, whole hole": 538.72}}, {"O": "atom 165", "neighbours_(and_how_many_O_each_metal_has)": "In at 2.12 Å (6 O), In at 2.19 Å (5 O), In at 2.20 Å (6 O), In at 2.25 Å (6 O)", "initial-state_shift_in_r²SCAN_eV": 0.08, "cross-section_in_Mb_at_every_0.5_eV_from_528_eV": {"r²SCAN, whole hole": "0.00 0.00 0.00 0.00 0.00 0.02 0.06 0.15 0.30 0.60 1.01 1.23 1.09 0.80 0.57 0.53 0.57 0.61 0.69 0.76 0.79 0.87 0.85 0.72 0.60 0.53 0.46 0.38 0.31 0.29 0.30 0.29 0.28 0.30 0.30 0.29 0.31 0.34 0.33 0.35 0.38"}, "peaks_in_eV_(and_Mb)": {"r²SCAN, whole hole": "533.5 (1.23), 538.7 (0.88)", "r²SCAN, half a hole": "533.7 (1.26), 538.7 (1.11)", "LAK, whole hole": "533.5 (1.17), 538.7 (0.85)"}, "edge_eV": {"r²SCAN, whole hole": 531.87, "r²SCAN, half a hole": 531.7, "LAK, whole hole": 531.88}, "mean_energy_eV": {"r²SCAN, whole hole": 538.24, "r²SCAN, half a hole": 538.41, "LAK, whole hole": 538.27}}, {"O": "atom 131", "neighbours_(and_how_many_O_each_metal_has)": "Ga at 1.87 Å (4 O), Zn at 1.92 Å (4 O), In at 2.10 Å (5 O), Zn at 2.31 Å (4 O)", "initial-state_shift_in_r²SCAN_eV": 0.5, "cross-section_in_Mb_at_every_0.5_eV_from_528_eV": {"r²SCAN, whole hole": "0.00 0.00 0.00 0.00 0.00 0.00 0.01 0.04 0.15 0.31 0.49 0.68 0.87 1.16 1.29 1.01 0.72 0.66 0.82 0.95 0.83 0.73 0.68 0.65 0.58 0.49 0.44 0.41 0.35 0.31 0.30 0.32 0.35 0.37 0.37 0.37 0.38 0.41 0.44 0.44 0.40"}, "peaks_in_eV_(and_Mb)": {"r²SCAN, whole hole": "534.9 (1.30), 537.4 (0.95), 547.1 (0.45)", "r²SCAN, half a hole": "534.9 (1.27), 537.7 (1.06), 546.9 (0.51)", "LAK, whole hole": "534.8 (1.24), 537.4 (0.89), 547.1 (0.44)"}, "edge_eV": {"r²SCAN, whole hole": 532.32, "r²SCAN, half a hole": 532.24, "LAK, whole hole": 532.23}, "mean_energy_eV": {"r²SCAN, whole hole": 538.74, "r²SCAN, half a hole": 539.05, "LAK, whole hole": 538.7}}, {"O": "atom 100", "neighbours_(and_how_many_O_each_metal_has)": "In at 2.11 Å (6 O), In at 2.13 Å (6 O), In at 2.19 Å (6 O), In at 2.37 Å (6 O)", "initial-state_shift_in_r²SCAN_eV": -0.12, "cross-section_in_Mb_at_every_0.5_eV_from_528_eV": {"r²SCAN, whole hole": "0.00 0.00 0.00 0.00 0.01 0.03 0.09 0.22 0.42 0.73 1.08 1.19 0.97 0.65 0.47 0.49 0.58 0.58 0.62 0.69 0.65 0.59 0.61 0.62 0.61 0.61 0.63 0.63 0.54 0.46 0.40 0.36 0.32 0.31 0.36 0.39 0.39 0.37 0.33 0.30 0.28"}, "peaks_in_eV_(and_Mb)": {"r²SCAN, whole hole": "533.4 (1.20), 537.6 (0.70), 541.3 (0.64), 545.6 (0.39)", "r²SCAN, half a hole": "533.5 (1.29), 537.4 (0.83), 541.1 (0.81), 545.6 (0.47)", "LAK, whole hole": "533.4 (1.14), 537.5 (0.66), 541.3 (0.63), 545.5 (0.39)"}, "edge_eV": {"r²SCAN, whole hole": 531.6, "r²SCAN, half a hole": 531.42, "LAK, whole hole": 531.59}, "mean_energy_eV": {"r²SCAN, whole hole": 538.46, "r²SCAN, half a hole": 538.58, "LAK, whole hole": 538.47}}, {"O": "atom 111", "neighbours_(and_how_many_O_each_metal_has)": "Ga at 1.86 Å (4 O), In at 2.09 Å (5 O), In at 2.17 Å (6 O), In at 2.60 Å (6 O)", "initial-state_shift_in_r²SCAN_eV": -0.01, "cross-section_in_Mb_at_every_0.5_eV_from_528_eV": {"r²SCAN, whole hole": "0.00 0.00 0.00 0.00 0.00 0.01 0.03 0.11 0.25 0.49 0.70 0.77 0.79 0.80 0.78 0.68 0.69 0.77 0.84 0.96 1.01 0.92 0.79 0.66 0.57 0.57 0.57 0.48 0.40 0.33 0.28 0.29 0.33 0.33 0.30 0.29 0.28 0.28 0.27 0.27 0.31"}, "peaks_in_eV_(and_Mb)": {"r²SCAN, whole hole": "534.7 (0.80), 537.9 (1.01), 544.2 (0.34)", "r²SCAN, half a hole": "534.5 (0.78), 538.0 (1.20), 540.4 (0.86), 543.8 (0.43)", "LAK, whole hole": "534.7 (0.79), 537.9 (0.95), 540.8 (0.56), 544.3 (0.33)"}, "edge_eV": {"r²SCAN, whole hole": 531.99, "r²SCAN, half a hole": 531.84, "LAK, whole hole": 531.97}, "mean_energy_eV": {"r²SCAN, whole hole": 538.45, "r²SCAN, half a hole": 538.74, "LAK, whole hole": 538.44}}], "mean_spectrum_of_those_atoms": {"cross-section_in_Mb_at_every_0.5_eV_from_528_eV": {"r²SCAN, whole hole": "0.00 0.00 0.00 0.00 0.01 0.02 0.06 0.15 0.31 0.56 0.82 0.95 0.91 0.83 0.77 0.72 0.67 0.65 0.69 0.75 0.78 0.78 0.77 0.70 0.62 0.57 0.53 0.48 0.41 0.35 0.33 0.33 0.33 0.33 0.33 0.33 0.33 0.34 0.34 0.34 0.33", "r²SCAN, half a hole": "0.00 0.00 0.00 0.00 0.02 0.05 0.11 0.20 0.35 0.56 0.79 0.92 0.92 0.88 0.84 0.77 0.74 0.77 0.82 0.87 0.92 0.96 0.94 0.88 0.81 0.77 0.72 0.63 0.52 0.45 0.42 0.41 0.40 0.39 0.39 0.38 0.39 0.39 0.39 0.38 0.37", "LAK, whole hole": "0.00 0.00 0.00 0.00 0.01 0.02 0.07 0.15 0.31 0.55 0.80 0.92 0.90 0.83 0.76 0.70 0.65 0.62 0.66 0.71 0.73 0.74 0.73 0.67 0.60 0.55 0.52 0.47 0.41 0.36 0.33 0.33 0.33 0.33 0.32 0.33 0.33 0.34 0.34 0.33 0.33"}, "peaks_in_eV_(and_Mb)": {"r²SCAN, whole hole": "533.6 (0.95), 538.5 (0.78)", "r²SCAN, half a hole": "533.7 (0.93), 538.6 (0.96)", "LAK, whole hole": "533.6 (0.93), 538.5 (0.74)"}, "edge_eV": {"r²SCAN, whole hole": 531.85, "r²SCAN, half a hole": 531.7, "LAK, whole hole": 531.84}, "mean_energy_eV": {"r²SCAN, whole hole": 538.46, "r²SCAN, half a hole": 538.67, "LAK, whole hole": 538.46}}, "run_times": ["r²SCAN ground state, with core levels and field gradients, in VASP (168 atoms): 531 s on 16 vCPUs (Intel Xeon).", "r²SCAN single point with a core hole, and its absorption at that density, in VASP, 8 runs (168 atoms): 1,628 to 3,184 s each on 16 vCPUs (AMD EPYC, Intel Xeon).", "r²SCAN single point with half a core hole, and its absorption at that density, in VASP, 8 runs (168 atoms): 1,491 to 2,969 s each on 16 vCPUs (AMD EPYC, Intel Xeon).", "LAK single point with a core hole, and its absorption at that density, in VASP, 8 runs (168 atoms): 1,478 to 3,008 s each on 16 vCPUs (AMD EPYC, Intel Xeon).", "LAK ground state, with core levels and field gradients, in VASP (168 atoms): 638 s on 16 vCPUs (Intel Xeon)."]}